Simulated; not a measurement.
{"formula": "Sn4AsSe6", "space_group": "Cc", "property": "electric field gradients and quadrupole couplings", "method": {"name": "r²SCAN+rVV10", "program": "dft", "known_error": "In our tests on 74 crystals, 83 quadrupole couplings of various elements lay typically 10% from the measured ones, and within 25% four times in five, though small ones can be far off."}, "notes": ["The gradients are for atoms at rest. Vzz is the tensor's principal value of largest size. A coupling is the size of eQVzz/h, for the isotope's tabulated quadrupole moment Q (Stone, IAEA, INDC(NDS)-0833, 2021). A site's number counts its element's sites in the structure's order.", "Spin–orbit coupling is left out, which can move the gradients at and beside Sn. In our tests it moved some heavy elements' by next to nothing, and Bi's in Bi₂Se₃ by over half."], "caution": "Some of these results are doubtful; see the notes after them.", "values": {"sites": {"Sn1": {"Vzz_1e21_V_per_m2": -12.9, "asymmetry": 0.78}, "Sn2": {"Vzz_1e21_V_per_m2": 4.2, "asymmetry": 0.87}, "Sn3": {"Vzz_1e21_V_per_m2": -4.71, "asymmetry": 0.57}, "Sn4": {"Vzz_1e21_V_per_m2": -10.1, "asymmetry": 0.42}, "As": {"Vzz_1e21_V_per_m2": -14.5, "asymmetry": 0.35, "Vzz_axis": "at 63° to its shortest bond (to Se)", "isotope": "75As", "quadrupole_coupling_size_MHz": 109, "highest_NQR_line_MHz": 55.7}, "Se1": {"Vzz_1e21_V_per_m2": -16.2, "asymmetry": 0.36}, "Se2": {"Vzz_1e21_V_per_m2": -10.7, "asymmetry": 1.0}, "Se3": {"Vzz_1e21_V_per_m2": -13.2, "asymmetry": 0.7}, "Se4": {"Vzz_1e21_V_per_m2": 28.0, "asymmetry": 0.49}, "Se5": {"Vzz_1e21_V_per_m2": 27.1, "asymmetry": 0.86}, "Se6": {"Vzz_1e21_V_per_m2": 32.8, "asymmetry": 0.33}}}, "structure": {"cell": {"a": 16.927, "b": 6.718, "c": 13.67, "beta": 126.85}, "sites": [["Sn", "4a", 0, 0.1215, 0], ["Sn", "4a", 0.0481, 0.3327, 0.3282], ["Sn", "4a", 0.1957, 0.1735, 0.7788], ["Sn", "4a", 0.36, 0.2524, 0.1852], ["As", "4a", 0.2679, 0.2336, 0.5324], ["Se", "4a", 0.0511, 0.2699, 0.5395], ["Se", "4a", 0.0673, 0.2433, 0.8527], ["Se", "4a", 0.1607, 0.2166, 0.2215], ["Se", "4a", 0.337, 0.4813, 1.0058], ["Se", "4a", 0.3475, 0.2573, 0.7484], ["Se", "4a", 0.378, -0.0017, 0.037]], "relaxed_in": "r²SCAN+rVV10", "starting_structure": "a calculated one from the Alexandria database"}, "ground_state": {"method": "r²SCAN+rVV10", "program": "dft", "energy_above_hull_meV_per_atom": 151, "magnetic_order": "none"}, "notes_on_the_results": {"notes": ["By Löwdin's projections, As's p orbital along the axis of Vzz holds 1.15 electrons, and the two across it 0.90 each on average. These counts move charge from anions to cations, so they compare only between sites with like neighbours, and to about 0.03 electron. In our tests such counts followed large changes of a gradient, but not always those of about 10%.", "At Sn1, Sn2, Sn3, Sn4, Se1, Se2, Se3, Se4, Se5 and Se6, a coarser mesh of k-points may change the gradient by up to a quarter, or by 0.04 × 10²¹ V/m² where it is small.", "Where the asymmetry is near 1, Vzz's sign and axis say little.", "The remaining notes are on the crystal's structure and ground state.", "The ground state's Fermi level lies about 0.3 eV below a gap of about 0.6 eV, with 2 holes between them for every 22 atoms."]}, "run_times": {"this_property": ["r²SCAN+rVV10 single point with electric field gradients, 2 runs (22 atoms): 97 s (180 k-points) and 2.3 min (320 k-points) on 16 vCPUs (Intel Xeon).", "r²SCAN+rVV10 single point (22 atoms, 180 k-points): 2.9 min on 16 vCPUs (Intel Xeon).", "Together these used 1.8 vCPU-hours."]}}